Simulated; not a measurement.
{"formula": "NpSn3", "space_group": "Pm-3m", "property": "altermagnetism and spin splitting", "method": {"name": "r²SCAN", "program": "dft", "known_error": "Its classing of a given order agreed with a second analysis for all 137 antiferromagnets in our tests, so it is as sure as the calculated order and structure."}, "notes": ["These values belong to the calculated collinear order, which may well not be the real one, and another order would have others.", "The values leave out spin–orbit coupling.", "The remaining notes are on the crystal's structure and ground state.", "r²SCAN puts grey tin, the reference for Sn, about 0.1 eV per atom too far below white tin, the metal (against the real difference in Mehl et al., arXiv:2010.07168). So a metal's formation energy can be about 0.1 eV too high for each Sn atom, as our fit to measured intermetallics also finds, with a wide scatter. That changes its energy above the hull only where elemental Sn is a competing phase.", "A partly filled 5f shell has several states in r²SCAN, and a calculation can end in one that is up to 0.1 eV per atom above the lowest, with another gap and another ranking of the magnetic orders. In our tests, r²SCAN's volumes for metals with moments on uranium, plutonium or americium ran from 6% too small to 15% too large.", "The moments on neptunium are the spins alone, without the orbital moment, which opposes the spin and is usually as large or larger. The real moments on neptunium, and their order, may be quite different, and in many such metals they vanish.", "DFT can miss strong correlation in the 5f bands of neptunium, so the real states at the Fermi level may be quite different.", "r²SCAN can give a metal moments that are too large, or that the real one lacks, and can choose the wrong order."], "caution": "The crystal's structure or ground state is in some doubt; see the notes after the results.", "values": {"is_altermagnet": false, "largest_spin_moment_within_a_sphere_μB": 3.84}, "measured": ["Measured: ordered moment 0.29 μB (AuCu3 type, for Np, from Mössbauer effect, not neutrons)."], "structure": {"cell": {"a": 4.682}, "sites": [["Np", "1a", 0, 0, 0], ["Sn", "3c", 0, 0.5, 0.5]], "relaxed_in": "r²SCAN", "starting_structure": "a measured one from the Crystallography Open Database"}, "ground_state": {"method": "r²SCAN", "program": "dft", "energy_above_hull_meV_per_atom": 1, "magnetic_order": "antiferromagnetic"}, "notes_on_the_results": {"notes": ["In the calculated order, spins are opposed in 1/3 of the Np–Np pairs at 4.68 Å and in 2/3 at 6.62 Å. The real crystal's pattern can be another.", "It isn't an altermagnet, since a translation takes one spin's atoms to the other's, which makes the two spins' bands the same at every k-point. None of the orders that were searched is one.", "The remaining notes are on the crystal's structure and ground state.", "In its magnetic order, a distortion strains the crystal by up to 0.7%, which is averaged out in the structure that is given."]}}